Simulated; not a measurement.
{"material": "amorphous B₄₀Mo₃₄W₁₆Si₁₀", "nominal_atomic_percent": {"B": 40.0, "Mo": 34.0, "Si": 10.0, "W": 16.0}, "how_its_cells_were_made": "The learned potential PET-MAD-S 1.6 cooled 6 melts of about 100 atoms (starting temperature 4100 to 4500 K) at 110 to 120 K/ps, with its pressure corrected to DFT's, to 45% of their starting temperature, and then to 300 K in a few ps. VASP, in r²SCAN at one k-point, without spin, then relaxed each glass's atoms and volume at 0 K. So fast a quench leaves more disorder than a real glass has, and the composition may really crystallise or unmix.", "cell": "Number 6 of 6. One cell's values scatter about the glass's.", "atoms_in_the_cell": {"B": 40, "Mo": 34, "Si": 10, "W": 16}, "structure": {"method": "A learned potential's quench, relaxed in r²SCAN by VASP.", "cubic_cell_side_angstrom": 10.538, "positions_angstrom": {"B": [[10.43, 0.08, 8.18], [6.05, 9.33, 0.92], [0.15, 1.4, 9.46], [7.71, 10.42, 6.63], [7.11, 8.37, 4.42], [0.0, 3.06, 9.35], [9.52, 1.86, 3.15], [0.93, 7.22, 9.56], [3.44, 5.27, 6.42], [8.98, 5.2, 9.16], [6.94, 9.04, 2.57], [1.55, 8.77, 10.13], [8.24, 9.1, 5.56], [2.18, 6.32, 7.06], [1.6, 3.14, 5.35], [3.24, 6.5, 3.52], [10.27, 4.77, 1.68], [7.98, 1.78, 3.93], [1.66, 2.08, 1.64], [7.95, 10.32, 10.33], [0.77, 9.69, 7.08], [9.68, 7.79, 9.54], [5.55, 7.7, 4.65], [1.86, 9.11, 5.84], [4.92, 6.28, 3.89], [10.29, 4.47, 6.59], [7.77, 4.96, 4.74], [4.55, 0.38, 3.24], [10.09, 4.25, 8.27], [2.86, 4.73, 0.39], [0.9, 1.6, 5.02], [1.21, 0.92, 0.44], [5.98, 4.68, 3.69], [5.76, 0.07, 2.08], [7.93, 1.46, 5.87], [8.75, 6.03, 1.66], [9.74, 9.38, 1.78], [4.76, 1.66, 4.88], [1.67, 10.51, 4.75], [9.07, 6.26, 10.46]], "Mo": [[8.1, 4.44, 7.2], [3.49, 0.86, 1.18], [6.1, 0.97, 0.01], [0.27, 2.13, 7.33], [9.13, 8.65, 3.59], [4.59, 8.5, 2.67], [4.02, 9.29, 10.18], [7.01, 6.64, 3.1], [3.54, 7.36, 5.55], [5.78, 5.72, 5.97], [6.22, 8.64, 6.47], [2.87, 1.65, 6.59], [9.47, 3.08, 5.15], [3.42, 5.46, 8.92], [8.28, 3.89, 2.74], [9.06, 8.95, 7.65], [0.55, 0.33, 2.66], [2.0, 0.17, 8.96], [8.4, 0.99, 8.55], [6.69, 0.04, 4.3], [7.01, 5.36, 0.46], [4.64, 3.44, 7.2], [1.62, 8.1, 3.76], [10.1, 10.05, 10.42], [2.22, 2.75, 9.88], [1.83, 4.17, 7.52], [4.63, 5.5, 1.82], [3.71, 4.3, 4.42], [9.77, 6.0, 3.64], [5.63, 2.41, 2.65], [5.82, 0.98, 6.87], [2.85, 7.03, 0.31], [9.74, 0.25, 5.39], [2.38, 8.15, 8.12]], "Si": [[5.54, 7.37, 0.36], [4.17, 9.83, 7.65], [4.86, 7.41, 8.2], [7.45, 2.89, 0.65], [5.91, 5.07, 8.67], [2.23, 9.2, 1.58], [6.62, 2.71, 8.61], [0.07, 7.83, 5.61], [3.25, 3.39, 1.92], [4.2, 1.42, 8.96]], "W": [[8.06, 8.19, 0.73], [4.85, 3.45, 10.41], [10.49, 6.41, 7.72], [8.29, 6.84, 5.85], [1.27, 5.42, 5.2], [0.17, 7.42, 1.2], [10.09, 2.48, 0.9], [1.8, 5.53, 2.29], [2.81, 1.66, 3.74], [6.48, 9.27, 9.11], [7.6, 6.92, 8.69], [8.17, 0.53, 1.95], [3.9, 9.97, 5.1], [0.72, 3.36, 3.23], [6.55, 3.03, 5.14], [0.64, 5.04, 10.15]]}}, "density": {"method": "The volume that VASP's r²SCAN gave after the learned potential's quench.", "known_error": "Against 31 measured amorphous metals it was 3% high on average, and its root-mean-square error in a change was 9%.", "g_per_cm3": 9.81}, "resistivity": {"method": "Calculated by the Kubo–Greenwood formula, in r²SCAN without spin, by our plane-wave PAW DFT code, at 500 eV on a shifted 3×3×3 mesh. The formula's delta function is broadened to a half-width of 0.1 eV at 1/e of its height. The conductivity is averaged over the axes. The structure is VASP's relaxed one, with no thermal motion, so the temperature enters only by the Fermi function. Spin–orbit coupling, localisation beyond the cell, and a real sample's impurities, voids and surfaces are left out.", "known_error": "It narrowly missed our bar on 93 measured amorphous metals with under 40% of Mn, Fe and Co. It was about 10% low on average, and the root-mean-square error of the logarithm was 26% (32% among films), against 53% for one constant. By a split made afterwards, the 71 that are based on transition metals give 21% against 28%, with 83% of clearly different pairs in the right order, where our bar is 85%. All ten that measure over 300 µΩ cm came out at 0.4 to 0.7 of that. Only one of the 93 held nitrogen, and none was a boride or phosphide of an early transition metal.", "at_300_k_microohm_cm": 194.0, "at_other_broadenings_microohm_cm": {"0.05 eV": 213.0, "0.2 eV": 188.0, "0.4 eV": 183.0}, "notes_on_the_results": {"cautions": ["Among the checked alloys that were calculated at 100 to 200 µΩ cm, one constant did as well as this method (22%), so a small difference from another such alloy may not be real."]}}, "density_of_states": {"method": "Our sums over the same levels, in r²SCAN without spin, by our plane-wave PAW DFT code, each broadened by exp(−x²/s²) with s = 0.15 eV, and counting both spins.", "known_error": "It wasn't checked against measurements. A measured Sommerfeld coefficient is larger than the bare one, by the electrons' coupling to vibrations and spins.", "at_the_fermi_level_per_ev_and_atom": 0.4}, "run_times": ["r²SCAN ground state and Kubo–Greenwood sums in our DFT code (100 atoms): 104 s on 16 vCPUs (AMD EPYC)."]}